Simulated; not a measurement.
{"formula": "Li3AuO3", "space_group": "P4_2/mnm", "property": "dielectric response", "method": {"name": "r²SCAN perturbation theory, at 0 K", "program": "dft", "known_error": "In our tests against measurements, in r²SCAN, electronic permittivities under 5, in transition metals' compounds, were typically 10% off (4 crystals), and static ones under 20 were 4% off (85, mostly measured at room temperature)."}, "notes": ["The indices and the reflectance, at normal incidence, hold well below the gap and above the vibrations, and the polarisability is by Clausius and Mossotti's relation. A single permittivity is a mean over directions, and the single index and the reflectance follow from the mean electronic permittivity. The principal indices are listed lowest first, and the birefringence is their spread.", "Tensors have x along a and y in the plane of a and b, and a Born tensor is that of the atom at its site's listed position, with a row for each direction of the field. An element's sites are numbered in the structure's order.", "The listed frequencies are harmonic, at Γ and transverse, with each degenerate set given once. Stability away from Γ wasn't calculated.", "The values leave out spin–orbit coupling.", "The remaining notes are on the crystal's structure and ground state.", "In our tests on compounds of Rh, Ir, Pd, Pt or Au with oxygen or a halogen, the gap in r²SCAN was typically 30 to 50% narrower than HSE06's, which may itself be too wide."], "values": {"static_permittivity": 12.3, "electronic_permittivity": 4.04, "ionic_permittivity": 8.27, "refractive_index": 2.01, "principal_refractive_indices": [1.762, 2.121, 2.121], "birefringence": 0.359, "reflectance_below_the_gap": 0.112, "electronic_polarisability_Å3_per_formula_unit": 8.87, "static_permittivity_tensor": [[16.2, 0, 0], [0, 16.2, 0], [0, 0, 4.52]], "electronic_permittivity_tensor": [[4.5, 0, 0], [0, 4.5, 0], [0, 0, 3.1]], "born_charges_e": [{"site": "Li1", "mean": 1.0, "tensor": [[0.99, 0.47, 0], [0.47, 0.99, 0], [0, 0, 1.01]]}, {"site": "Li2", "mean": 1.15, "tensor": [[1.39, -0.37, 0], [-0.15, 1.07, 0], [0, 0, 0.99]]}, {"site": "Au", "mean": 1.6, "tensor": [[2.4, 0.63, 0], [0.63, 2.4, 0], [0, 0, -0.01]]}, {"site": "O1", "mean": -1.64, "tensor": [[-2.1, -0.22, 0], [-0.22, -2.1, 0], [0, 0, -0.71]]}, {"site": "O2", "mean": -1.63, "tensor": [[-2.33, -0.04, 0], [-0.35, -1.41, 0], [0, 0, -1.13]]}], "infrared_active_frequencies_cm-1": [88, 138, 192, 208, 253, 296, 365, 435, 442, 487, 522, 529, 545, 580, 583, 601, 614], "permittivity_that_each_adds": [0.53, 3.59, 0.01, 1.79, 0.02, 0.07, 0.28, 0.0, 0.15, 0.05, 0.48, 0.45, 0.3, 0.42, 0.14, 0.0, 0.01], "other_optical_frequencies_cm-1": [73, 78, 83, 105, 135, 139, 172, 176, 179, 184, 215, 218, 234, 267, 285, 299, 339, 341, 347, 350, 379, 415, 423, 432, 489, 489, 496, 513, 520, 526, 533, 534, 539, 550, 572, 577, 585, 587, 594, 596, 607, 634, 634, 651], "highest_polar_longitudinal_frequency_cm-1": 686}, "structure": {"cell": {"a": 9.11, "c": 3.56}, "sites": [["Li", "4f", 0.1674, 0.1674, 0], ["Li", "8i", 0.1411, 0.5917, 0], ["Au", "4f", 0.3819, 0.3819, 0], ["O", "4g", 0.3931, 0.6069, 0], ["O", "8i", 0.1636, 0.381, 0]], "relaxed_in": "r²SCAN", "starting_structure": "a measured one from the Crystallography Open Database"}, "ground_state": {"method": "r²SCAN", "program": "dft", "energy_above_hull_meV_per_atom": 0, "magnetic_order": "none"}, "notes_on_the_results": {"notes": ["Of the 8.27 that the ions add to the mean permittivity, 3.59 comes from the vibration at 138 cm⁻¹ (kinetic energy 80% Li and 11% O) and 1.79 from that at 208 cm⁻¹ (90% Li). The lowest vibration that adds 0.1 or more is at 88 cm⁻¹ (80% Au and 14% O), and adds 0.53. The polar vibrations' mean frequency, weighted by what each adds and taken over inverse squares, is 164 cm⁻¹.", "The lowest optical vibration's kinetic energy is 75% Au and 19% O, and the highest one's 66% O and 31% Li.", "The structure's symmetry forbids piezoelectricity."]}, "run_times": {"this_property": ["r²SCAN DFPT Γ-point phonons, permittivity and Born charges with their ground state (28 atoms, 72 k-points, further k-points of its own for the field's response): 48 s on 16 vCPUs (AMD EPYC)."]}}